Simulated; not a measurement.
{"formula": "TaIrAl2", "space_group": "P4/mmm", "property": "optical response and colour of a metal", "method": {"name": "r²SCAN", "program": "dft", "known_error": "In our tests on 21 metals, its reflectance near 633 nm missed the measured one by 4 percentage points in the median, but by 19 to 28 in copper, TiN and AuAl₂, and in an earlier test by 38 in VN."}, "notes": ["The spectrum is that of independent particles, without local fields or spin–orbit coupling. The free electrons' damping isn't calculated, but taken as 0.1 eV. The transitions between bands are smeared by 0.1 eV, and their lifetimes, which would smooth peaks and dips, are left out.", "A reflectance is a flat surface's at normal incidence, and the colour is that of its mirror reflection in daylight. They and ε are means over polarisations. The film is free-standing and has that mean ε, and the sunlight is AM1.5G. The sphere is far smaller than the wavelength, and a value for a range is a mean over photon energy.", "The lowest plasmon is taken as the first energy at which ε₁ rises through zero with an ε₂ under 2, or under 5 if that zero is sharp. The strongest peak of energy loss can lie far higher. Over 8 eV ε₁ often grazes zero, so the plasmon can be many eV wide, and another zero could have counted. Its energy hasn't been tested against measurement."], "values": {"unscreened_plasma_energy_of_free_electrons_eV": 4.91, "least_unscreened_plasma_energy_over_polarisations_eV": 4.84, "polarisation_of_plasmon_and_onset": "none, as they are those of the mean ε", "lowest_plasmon_eV": 20.43, "interband_onset_eV": null, "reflectance_percent": {"450 nm": 54, "550 nm": 54, "633 nm": 56, "650 nm": 55}, "permittivity_at_633_nm": {"ε1": 1.7, "ε2": 25}, "interband_ε2": {"0.5 eV": 21, "0.75 eV": 27, "1 eV": 28, "1.25 eV": 27, "1.5 eV": 27, "2 eV": 24, "3 eV": 14, "5 eV": 9.1}, "colour_CIELAB": {"L*": 79, "a*": 2, "b*": 1, "C*": 2}, "sunlight_absorbed_by_an_opaque_piece_percent": 43, "daylight_through_a_10_nm_film_percent": 21, "width_of_hyperbolic_range_eV": 0.0, "absorption_of_a_small_sphere_in_water_um2_per_um3": {"400 to 700 nm": 13, "700 to 1350 nm": 4.9}, "mean_interband_ε2_from_800_to_2500_nm": 26}, "structure": {"cell": {"a": 2.921, "c": 7.015}, "sites": [["Ta", "1a", 0, 0, 0], ["Ir", "1b", 0, 0, 0.5], ["Al", "2h", 0.5, 0.5, 0.2816]], "relaxed_in": "r²SCAN", "starting_structure": "a calculated one from the Alexandria database"}, "ground_state": {"method": "r²SCAN", "program": "dft", "energy_above_hull_meV_per_atom": 74, "magnetic_order": "none"}, "notes_on_the_results": {"notes": ["The free electrons' plasma energy is 4.91 eV (4.8 across c and 5.1 along c). The mean ε₁ first rises through zero at 0.96 eV, but with an ε₂ of 31 that is too damped to count as a plasmon. The lowest zero that is sharp, or has little loss, is the plasmon at 20.43 eV.", "Up to 8 eV, the mean ε₂ of the transitions between bands has a local peak of 29 at 0.9 eV. It is already over 1 at 0.3 eV, the lowest energy that is looked at, so no onset is given. A clear window, in which it stays under 1 just above the plasmon, is looked for only where the plasmon lies under 5 eV.", "At 633 nm, by axis, ε is 4.9 + 22i across c and −4.5 + 30i along c. Depending on the polarisation, it reflects 52% across c and 63% along c, a contrast of 11 points.", "The absorption of a small sphere of it in water has no strong, clear peak between 0.5 and 5 eV, but rises to 57 μm² per μm³ by 5 eV. The sphere's plasmon needs ε₁ near −3.5 and a small ε₂.", "From 1.84 eV to 3.28 eV, ε₁ is negative for one polarisation and positive for another, and that is the widest of several such stretches. But to count as hyperbolic it has to be larger in size than ε₂ in both, and no such range is 0.05 eV wide. Within that stretch it comes nearest at 2.56 eV, where ε is 4.7 + 18i across c and −4.8 + 17i along c."]}, "run_times": {"this_property": ["r²SCAN single point with independent-particle optics (4 atoms, 968 k-points, 484-point k-mesh for the optics, 48 bands, k·p interpolation between the k-points): 26 s on 4 vCPUs (AMD EPYC)."]}}